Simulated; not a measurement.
{"formula": "WMo3B4", "space_group": "Imm2", "property": "electric field gradients and quadrupole couplings", "method": {"name": "r²SCAN", "program": "dft", "known_error": "In our tests on 74 crystals, 83 quadrupole couplings of various elements lay typically 10% from the measured ones, and within 25% four times in five, though small ones can be far off."}, "notes": ["The gradients are for atoms at rest. Vzz is the tensor's principal value of largest size. A coupling is the size of eQVzz/h, for the isotope's tabulated quadrupole moment Q (Stone, IAEA, INDC(NDS)-0833, 2021). A site's number counts its element's sites in the structure's order.", "Spin–orbit coupling is left out, which can move the gradients at and beside W. In our tests it moved some heavy elements' by next to nothing, and Bi's in Bi₂Se₃ by over half.", "We haven't compared a gradient at W with measurement, so the known error doesn't cover it."], "caution": "Some of these results are doubtful; see the notes after them.", "structure": {"cell": {"a": 3.117, "b": 3.121, "c": 16.946}, "sites": [["W", "2a", 0, 0, 0], ["Mo", "2a", 0, 0, 0.3946], ["Mo", "2b", 0, 0.5, 0.2507], ["Mo", "2b", 0, 0.5, 0.6437], ["B", "2a", 0, 0, 0.5414], ["B", "2a", 0, 0, 0.8525], ["B", "2b", 0, 0.5, 0.1026], ["B", "2b", 0, 0.5, 0.7917]], "relaxed_in": "r²SCAN", "starting_structure": "a calculated one from the Open Quantum Materials Database"}, "values": {"sites": {"W": {"Vzz_1e21_V_per_m2": -3.39, "asymmetry": 0.42}, "Mo1": {"Vzz_1e21_V_per_m2": 1.36, "asymmetry": 0.92, "isotope": "95Mo", "quadrupole_coupling_size_MHz": 0.724, "highest_NQR_line_MHz": 0.194}, "Mo2": {"Vzz_1e21_V_per_m2": 1.01, "asymmetry": 0.37, "isotope": "95Mo", "quadrupole_coupling_size_MHz": 0.54, "highest_NQR_line_MHz": 0.158}, "Mo3": {"Vzz_1e21_V_per_m2": -0.93, "asymmetry": 0.67, "isotope": "95Mo", "quadrupole_coupling_size_MHz": 0.495, "highest_NQR_line_MHz": 0.138}, "B1": {"Vzz_1e21_V_per_m2": -0.32, "asymmetry": 0.03, "Vzz_axis": "along b", "isotope": "11B", "quadrupole_coupling_size_MHz": 0.318, "highest_NQR_line_MHz": 0.159}, "B2": {"Vzz_1e21_V_per_m2": -0.28, "asymmetry": 0.13, "Vzz_axis": "along a", "isotope": "11B", "quadrupole_coupling_size_MHz": 0.275, "highest_NQR_line_MHz": 0.138}, "B3": {"Vzz_1e21_V_per_m2": -0.3, "asymmetry": 0.29, "Vzz_axis": "along b", "isotope": "11B", "quadrupole_coupling_size_MHz": 0.299, "highest_NQR_line_MHz": 0.152}, "B4": {"Vzz_1e21_V_per_m2": -0.26, "asymmetry": 0.14, "Vzz_axis": "along a", "isotope": "11B", "quadrupole_coupling_size_MHz": 0.258, "highest_NQR_line_MHz": 0.129}}}, "ground_state": {"method": "r²SCAN", "program": "dft", "energy_above_hull_meV_per_atom": 0, "magnetic_order": "none"}, "notes_on_the_results": {"notes": ["By Löwdin's projections, B1's p orbital along the axis of Vzz holds 0.93 electrons, and the two across it 0.86 each on average; B2's p orbital along the axis of Vzz holds 0.90 electrons, and the two across it 0.85 each on average; B3's p orbital along the axis of Vzz holds 0.91 electrons, and the two across it 0.85 each on average. These counts move charge from anions to cations, so they compare only between sites with like neighbours, and to about 0.03 electron. In our tests an imbalance of under 0.2 electron followed the gradient poorly.", "At W, Mo1, Mo2 and Mo3, a coarser mesh of k-points may change the gradient by up to a quarter, or by 0.04 × 10²¹ V/m² where it is small.", "Where the asymmetry is near 1, Vzz's sign and axis say little."]}, "run_times": {"this_property": ["r²SCAN single point with electric field gradients, 2 runs (8 atoms): 14 s (2,240 k-points) and 20 s (5,400 k-points) on 16 vCPUs (AMD EPYC).", "r²SCAN single point (8 atoms, 1,024 k-points): 36 s on 4 vCPUs (AMD EPYC).", "Together these used 11 vCPU-minutes."]}}